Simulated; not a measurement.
{"formula": "La2Al4O9", "space_group": "Pbam", "property": "relaxed structure and formation energy", "method": {"name": "r²SCAN", "program": "dft", "known_error": "On oxides and halides in our tests, it missed measured formation enthalpies by 0.07 eV per atom and volumes by 1% on average. Its competing phases and elements may have used any of our builds. Put on one zero, their energies agreed within 0.13 meV per atom in nine of ten, but about one magnetic run in fifty ended in another state."}, "notes": ["A learned potential took the relaxation's first steps, and DFT finished it. No distortion of lower symmetry was looked for, except any that an order of spins or orbitals brings, so the crystal may be unstable against one.", "The hull is built from a list of measured and predicted phases of these elements, in the same method. Most of those were relaxed by a learned potential and then loosely by DFT, which in a few left the potential's cell as it was.", "A label such as Al1 counts that element's sites, in the structure's order.", "The formation energy is relative to double hcp La, fcc Al and O₂ molecules.", "Our list of phases has no other structure of this formula, so none was compared.", "The relaxed crystal is itself among the listed phases, one from the Materials Project.", "The gap in r²SCAN is typically 20 to 30% too narrow, by our tests."], "values": {"formation_energy_eV_per_atom": -3.399, "energy_above_hull_meV_per_atom": 115, "cohesive_energy_eV_per_atom": 6.59, "band_gap_eV": 4.32, "gap_is_direct": false, "least_direct_gap_eV": 4.38, "density_g_per_cm3": 4.84, "volume_Å3_per_atom": 12.11, "magnetic_order": "none", "dimensions_of_bonding": 3, "is_polar": false, "nearest_neighbours_Å": {"Al–O": 1.74, "La–O": 2.3}, "neighbours": {"La": "6 O at 2.30 to 2.55 Å, 8 Al at 3.30 to 3.60 Å and 1 La at 3.72 Å [2 more O at 3.39 Å]", "Al1": "6 O (2 at 1.88, 2 at 1.93 and 2 at 1.99 Å) [AlO₆ octahedron, angles 81 to 97°]", "Al2": "4 O (1 at 1.74 and 3 at 1.77 Å) [AlO₄ tetrahedron, angles 104 to 113°]", "O1": "2 Al at 1.74 Å (180° apart)", "O2": "2 Al at 1.93 Å (99° apart) and 2 La at 2.30 and 2.43 Å", "O3": "3 Al (1 at 1.77 and 2 at 1.88 Å)", "O4": "2 Al at 1.77 and 1.99 Å (125° apart) and 2 La at 2.39 and 2.55 Å"}, "shortest_distances_of_other_pairs_Å": {"Al–Al": 2.73}, "lowest_mixture_of_other_formulas": [{"formula": "LaAlO3", "space_group": "R-3c", "share_of_atoms": 0.667, "formation_energy_eV_per_atom": -3.617, "structure_is_from": "the Materials Project"}, {"formula": "Al2O3", "space_group": "R-3c", "share_of_atoms": 0.333, "formation_energy_eV_per_atom": -3.308, "structure_is_from": "the Materials Project"}], "energy_above_that_mixture_meV_per_atom": 115}, "structure": {"cell": {"a": 7.639, "b": 8.395, "c": 5.666}, "sites": [["La", "4g", 0.1489, 0.325, 0], ["Al", "4e", 0, 0, 0.2588], ["Al", "4h", 0.1425, 0.6612, 0.5], ["O", "2d", 0, 0.5, 0.5], ["O", "4g", 0.1533, 0.0514, 0], ["O", "4h", 0.1479, 0.0727, 0.5], ["O", "8i", 0.103, 0.782, 0.2499]], "relaxed_in": "r²SCAN", "before_relaxation": {"source": "a calculated one from the Materials Project", "space_group": "Pbam", "cell": {"a": 7.671, "b": 8.47, "c": 5.724}, "sites": [["La", "4g", 0.1507, 0.3222, 0], ["Al", "4e", 0, 0, 0.259], ["Al", "4h", 0.142, 0.6611, 0.5], ["O", "2d", 0, 0.5, 0.5], ["O", "4g", 0.1543, 0.0509, 0], ["O", "4h", 0.1474, 0.073, 0.5], ["O", "8i", 0.1038, 0.7814, 0.2491]]}}, "notes_on_the_results": {"notes": ["Through its 6 O, La shares edges with 2 La and 4 Al, and corners with 2 La (La–O–La 142°) and 4 Al. Through its 6 O, Al1 shares edges with 4 La and 2 Al, and corners with 4 Al (Al–O–Al 125 to 133°). Through its 4 O, Al2 shares corners with 4 La and 5 Al (Al–O–Al 125 to 180°).", "No moments survive from a start with parallel spins.", "The band gap is indirect, from a point near k = (0.39, 0.32, 0) to Γ. The least direct gap lies at Γ. Here k is in the reciprocal axes of the conventional cell."]}, "run_times": {"relaxation_and_ground_state": ["The learned potential PET-MAD, first guess at the structure, which DFT may not use (30 atoms): 10 s on 4 vCPUs (Intel Xeon).", "r²SCAN single point, 2 runs (30 atoms): 20 s (24 k-points, spin-polarised) and 26 s (120 k-points) on 4 vCPUs (Intel Xeon 6975P-C).", "r²SCAN relaxation (30 atoms, 24 k-points, 5 steps): 22 s on 4 vCPUs (Intel Xeon 6975P-C).", "r²SCAN single point with band energies, 3 runs (30 atoms, 24 k-points): from 10 s (bands at 6 k-points) to 45 s (bands at 53 k-points) on 4 vCPUs (Intel Xeon), summing to 75 s.", "Together these used 10 vCPU-minutes."]}}